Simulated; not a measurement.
{"formula": "BaSe", "space_group": "Fm-3m", "property": "relaxed structure and ground state", "method": {"name": "revPBE", "program": "dft", "in_general": "The crystal is relaxed with density functional theory in a plane-wave PAW code, using revPBE, a GGA functional, with spin. DFT starts from a learned potential's guess (PET-MAD or PET-OMat) where that lies near the starting structure, and from the starting structure too where the guess goes far. A few collinear magnetic orders are tried wherever a moment survives, and the relaxation keeps the starting symmetry unless such an order lowers it. All this is at 0 K, for perfectly ordered crystals, without zero-point energy, spin–orbit coupling, a Hubbard U or long-range dispersion forces."}, "values": {"volume_Å3_per_atom": 38.0, "density_g_per_cm3": 4.73, "formation_energy_eV_per_atom": -2.042, "band_gap_eV": 2.17, "least_direct_gap_eV": 2.38, "magnetic_order": "none"}, "structure": {"cell": {"a": 6.724}, "sites": [["Ba", "4a", 0, 0, 0], ["Se", "4b", 0.5, 0.5, 0.5]], "relaxed_in": "revPBE", "starting_structure": "a measured one from the Crystallography Open Database", "before_relaxation": {"space_group": "Fm-3m", "cell": {"a": 6.6}, "sites": [["Ba", "4a", 0, 0, 0], ["Se", "4b", 0.5, 0.5, 0.5]]}}, "measured": ["Measured at an unlisted temperature: a = 6.600 Å (Wyckoff, Crystal Structures, volume 1, 1963; COD 9008601). The relaxed volume is 5.7% larger."], "notes_on_the_results": {"notes": ["Relaxed BaSe: space group Fm-3m, 2 atoms in the primitive cell, 38.00 Å³ per atom, 4.73 g/cm³", "Neighbours: Ba has 6 Se at 3.36 Å [BaSe₆ octahedron]. Se has 6 Ba at 3.36 Å.", "Formation energy: −2.042 eV per atom, from bcc Ba (space group Im-3m) and trigonal Se (space group P3_121).", "Magnetism: no moments survive from a start with parallel spins.", "Band gap (revPBE): 2.17 eV, indirect, from Γ to X. The least direct gap is 2.38 eV, at X."]}, "run_times": {"this_calculation": ["revPBE single point (2 atoms, 5×5×5 k-mesh, spin-polarised): 2 s on 4 vCPUs (Intel Xeon).", "revPBE relaxation, 2 runs (2 atoms): 3 s (5×5×5 k-mesh, 5 steps) and 3 s (8×8×8 k-mesh, 3 steps) on 4 vCPUs (Intel Xeon).", "revPBE single point with band energies, 3 runs (2 atoms, 5×5×5 k-mesh): from 1 s (bands at 47 k-points) to 2 s (bands at 11 k-points) on 4 vCPUs (Intel Xeon), summing to 4 s.", "Together these used 48 vCPU-seconds."]}}